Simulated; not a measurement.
{"formula": "Nd3Ga3Ge2O10S3", "space_group": "P-62c", "property": "relaxed structure and ground state", "method": {"name": "rVV10", "program": "VASP 6.6.1", "in_general": "The crystal is relaxed with density functional theory in VASP, a plane-wave PAW code, using rVV10, a nonlocal van der Waals functional, with spin. DFT starts from a learned potential's guess (PET-MAD or PET-OMat) where that lies near the starting structure, and from the starting structure too where the guess goes far. A few collinear magnetic orders are tried wherever a moment survives, and the relaxation keeps the starting symmetry unless such an order lowers it. All this is at 0 K, for perfectly ordered crystals, without zero-point energy, spin–orbit coupling or a Hubbard U. VASP gives the energies, forces and stresses, and our own optimiser moves the atoms and the cell, with the stress corrected for the finite cutoff.", "caveats": ["Holding 4f in the core can leave false steps in formation energy against La and Lu, which keep it in the valence. We haven't measured them in rVV10. A frozen 4f shell overstates the lanthanides' contraction. In our r²SCAN tests against measured cells, insulators' volumes were typically 2% too large with Pr or Nd and 1 to 2% too small with Dy to Tm, against 0.5% too large with Y, La or Lu.", "The starting structure is from Yan et al., Dalton Transactions, 2025, doi:10.1039/d5dt01100k, with one misprinted coordinate corrected.", "Our PAW files hold the 4f electrons of Nd in the core, as those of a trivalent ion, so its 4f moments and levels are left out unless a method treats that shell by name."]}, "notes": ["Nd is calculated as trivalent, with its 4f electrons held in the core, so their moment and levels are left out.", "Holding 4f in the core can leave false steps in formation energy against La and Lu, which keep it in the valence. We haven't measured them in rVV10. A frozen 4f shell overstates the lanthanides' contraction. In our r²SCAN tests against measured cells, insulators' volumes were typically 2% too large with Pr or Nd and 1 to 2% too small with Dy to Tm, against 0.5% too large with Y, La or Lu."], "values": {"volume_Å3_per_atom": 15.86, "density_g_per_cm3": 5.2, "formation_energy_eV_per_atom": -2.234, "band_gap_eV": 2.76, "magnetic_order_without_4f_moments": "none"}, "structure": {"cell": {"a": 10.178, "c": 7.427}, "sites": [["Nd", "6h", 0.0321, 0.3866, 0.25], ["Ga", "6g", 0.8083, 0, 0], ["Ge", "4f", "1/3", "2/3", 0.0032], ["O", "2c", "1/3", "2/3", 0.25], ["O", "6g", 0.1801, 0, 0], ["O", "12i", 0.1577, 0.5019, 0.5386], ["S", "6h", 0.0213, 0.6897, 0.25]], "relaxed_in": "rVV10", "starting_structure": "a measured one, from a paper's table", "before_relaxation": {"space_group": "P-62c", "cell": {"a": 10.068, "c": 7.38}, "sites": [["Nd", "6h", 0.0252, 0.3821, 0.25], ["Ga", "6g", 0.8088, 0, 0], ["Ge", "4f", "1/3", "2/3", 0.0101], ["O", "2c", "1/3", "2/3", 0.25], ["O", "6g", 0.1778, 0, 0], ["O", "12i", 0.1594, 0.5029, 0.5357], ["S", "6h", 0.0183, 0.6896, 0.25]]}}, "notes_on_the_results": {"notes": ["Relaxed Nd₃Ga₃Ge₂O₁₀S₃: space group P-62c, 42 atoms in the primitive cell, 15.86 Å³ per atom, 5.20 g/cm³", "Neighbours: Nd has 7 O at 2.36 to 2.96 Å and 2 S at 3.14 and 3.15 Å [1 more S at 3.95 Å]. Ga has 2 O at 1.89 Å (114° apart) and 2 S at 2.28 Å [GaO₂S₂ tetrahedron, angles 104 to 114°]. Ge has 4 O (3 at 1.76 and 1 at 1.83 Å) [GeO₄, with angles of 100 and 117°]. O1 has 2 Ge at 1.83 Å (180° apart) and 3 Nd at 2.96 Å. O2 has 2 Ga at 1.89 Å (126° apart) and 2 Nd at 2.70 Å. O3 has 1 Ge at 1.76 Å and 2 Nd at 2.36 and 2.47 Å. S has 2 Ga at 2.28 Å (109° apart) and 2 Nd at 3.14 and 3.15 Å. The shortest Ga–Ga distance is 3.38 Å, Nd–Ge 3.49 Å, Nd–Ga 3.64 Å, Ge–Ge 3.67 Å and Nd–Nd 3.76 Å.", "Formation energy: −2.234 eV per atom, from double hcp Nd (space group P6_3/mmc), α-Ga (space group Cmce), Ge (space group Fd-3m), O₂ molecules and orthorhombic S₈ (space group Fddd).", "Magnetism: no moments survive from a start with parallel spins. Nd's 4f moment is left out, since its 4f electrons are held in the core.", "Band gap (rVV10): 2.76 eV. Whether it is direct is left open, since the calculated cell is nearly 2 copies of a smaller one, whose bands it folds together."]}, "run_times": {"this_calculation": ["The learned potential PET-OMat, first guess at the structure, which DFT may not use (42 atoms): 10 s on 4 vCPUs (Intel Xeon).", "VASP, rVV10 single point, 2 runs (42 atoms): 6.0 min (12 k-points, spin-polarised, light settings) and 7.3 min (36 k-points) on 32 vCPUs (AMD EPYC).", "The learned potential PET-OMat, finite-difference Hessian to precondition DFT's relaxation (42 atoms): 14 s on 4 vCPUs (AMD EPYC).", "VASP, rVV10 relaxation (42 atoms, 12 k-points, 3 steps): 6.2 min on 32 vCPUs (Intel Xeon).", "VASP, rVV10 single point with band energies (42 atoms, 3×3×3 k-mesh, bands at 37 k-points): 11 min on 32 vCPUs (Intel Xeon).", "Together these used 16 vCPU-hours."]}}